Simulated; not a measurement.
{"formula": "AgIn0.633Al0.367O2", "space_group": "R-3m", "property": "random alloy", "of": {"alloy": "AgIn1-xAlxO2", "x": 0.367}, "method": {"name": "r²SCAN on a special quasirandom cell of 120 atoms, at 0 K and without the entropy of mixing; the gap is HSE06's without spin–orbit coupling, self-consistent on one k-point, plus what a dense mesh adds in the end members, and with degenerate band edges averaged", "program": "The DFT code, and icet 4.0 for the arrangement", "known_error": "In our tests on 80 compounds of Cu or Ag, HSE06 missed the measured gap by 0.35 eV on average, and was usually too narrow; in 15 alloys, mostly of tetrahedral semiconductors, its bowing was 0.2 eV off on average."}, "notes": ["The distances are means over each shared site's 6 nearest atoms.", "The formation energy is relative to fcc Ag, fcc Al, tetragonal In and O₂ molecules.", "Coordinates of k are in the reciprocal axes of the conventional cell."], "structure": {"cell": {"a": 3.135, "c": 18.726}, "sites": [["Ag", "3a", 0, 0, 0], [{"In": 0.633, "Al": 0.367}, "3b", 0, 0, 0.5], ["O", "6c", 0, 0, 0.1116]], "relaxed_in": "r²SCAN", "starting_structure": "one between the relaxed AgInO2 and AgAlO2, both begun in the structure of AgInO2, which is a measured one from the Crystallography Open Database"}, "values": {"band_gap_eV": 1.99, "band_gap_with_spin_orbit_eV": 1.98, "gap_type": "indirect", "valence_top_at": "near k = (0.16, 0.42, 1)", "conduction_bottom_at": "Γ", "least_direct_gap_at_the_points_calculated_eV": 4.35, "bowing_at_this_x_eV": 0.27, "end_members_gaps_in_this_structure_eV": {"AgInO2": 1.62, "AgAlO2": 2.81}, "mixing_energy_meV_per_atom": 37.4, "interaction_parameter_eV_per_shared_site": 0.645, "formation_energy_eV_per_atom": -1.55, "density_g_per_cm3": 6.96, "volume_Å3_per_atom": 13.28, "volume_above_vegards_law_percent": -0.2, "mean_nearest_neighbour_distances_Å": {"In–O": 2.17, "Al–O": 1.95}}, "ground_state": {"method": "r²SCAN", "program": "dft", "energy_above_hull_meV_per_atom": 37}, "notes_on_the_results": {"notes": ["The structure is the supercell's average, in AgInO2's symmetry, and the atoms lie up to 0.33 Å from its sites. A learned potential took the relaxation's first steps, and DFT finished it."]}, "run_times": {"this_property": ["r²SCAN single point, 6 runs: from 3 s (4 atoms, 196 k-points, spin-polarised) to 10 s (8 atoms, 128 k-points, spin-polarised, light settings) on 4 vCPUs (AMD EPYC), summing to 33 s.", "r²SCAN relaxation (4 atoms, 432 k-points, 5 steps): 5 s on 4 vCPUs (AMD EPYC).", "r²SCAN single point with band energies, 2 runs (4 atoms, 400 k-points): 5 s (bands at 33 k-points) and 9 s (bands at 214 k-points) on 4 vCPUs (AMD EPYC).", "The learned potential PET-MAD, first guess at the structure, which DFT may not use (4 atoms): 11 s on 4 vCPUs (AMD EPYC).", "r²SCAN single point, 4 runs (4 atoms): from 6 s (1,024 k-points) to 10 s (240 k-points) on 4 vCPUs (Intel Xeon), summing to 32 s.", "r²SCAN relaxation, 3 runs (4 atoms): from 7 s (196 k-points, 2 steps) to 10 s (196 k-points, 6 steps) on 4 vCPUs (Intel Xeon), summing to 26 s.", "r²SCAN relaxation (120 atoms, 2×2×2 k-mesh, 4 steps): 2.6 min on 16 vCPUs (Intel Xeon).", "r²SCAN single point with band energies, 4 runs (4 atoms): from 5 s (256 k-points, bands at 155 k-points) to 7 s (30 k-points, bands at 5 k-points) on 4 vCPUs (Intel Xeon), summing to 24 s.", "r²SCAN single point with band energies (120 atoms, 1 k-point, bands at 19 k-points): 2.6 min on 16 vCPUs (Intel Xeon).", "The learned potential PET-MAD, relaxations of the shaken end members, with the choice of their supercell (120 atoms): 67 s on 4 vCPUs (AMD EPYC).", "HSE06 single point with band energies, 4 runs (4 atoms, bands at 5 k-points): from 5 s to 16 s (both of those: 256 k-points) on 16 vCPUs, summing to 49 s.", "icet and the learned potential PET-MAD, search for a special quasirandom structure, and its relaxation to start DFT from (120 atoms): 92 s on 4 vCPUs (AMD EPYC).", "r²SCAN+SOC single point with band energies, 2 runs (4 atoms, 30 k-points, bands at 5 k-points): 8 to 12 s each on 4 vCPUs (Intel Xeon).", "HSE06 single point with unfolded bands (120 atoms, 1 k-point, bands at 5 k-points): 93 min on 16 vCPUs (Intel Xeon).", "Together these used 27 vCPU-hours.", "Its runs, timed or not, include those on its pure end members."]}}